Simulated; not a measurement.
{"subject": "Diffusion of P along the Σ3 (111)[1-10] symmetric tilt boundary of W (bcc)", "series": ["Solutes and the host's own atoms diffusing along the Σ3 (111)[1-10] symmetric tilt boundary of W (bcc), in which the moving element changes", "Diffusion of P along grain boundaries of W (bcc), in which the boundary changes", "Diffusion of P along the Σ3 (111)[1-10] symmetric tilt boundary of metals, in which the host changes"], "method": "Plane-wave PAW r²SCAN, at a cutoff of 330 eV, with no spin–orbit coupling, zero-point energy, tunnelling or entropy. The periodic cell has 120 sites and one defect, 9.0 Å from its images. Its size is fixed, as are the atoms at its second boundary, 14.1 Å away. The perfect crystal's cell has 128 sites, and meshes that are about as dense. A learned potential proposed the defect's forms and the hops between them, some of several atoms at once, within about 4.5 Å of the boundary. An optimiser of ours then relaxed on r²SCAN's forces the forms that might be lowest, and the forms and saddles of the lowest routes, aiming at 0.03 eV/Å, on 6 k-points and with a Gaussian smearing of 0.25 eV. Those runs had no spin. Hops in which atoms pass from site to site in a ring round the cell were left out. Each relaxed hop was traced from end to end, in steps that move no atom by more than about 1 Å, so a short one may have no points but its ends and its top. No frequencies were calculated. Each energy is a single point on 30 k-points, with a search for lower electronic states, extrapolated from a smearing of 0.15 eV. There the program solves a few k-points and interpolates to the rest, and the search's trials take a coarser mesh. The other methods are such single points on r²SCAN's deciding structures, on 30 k-points, scaled to their own volume of W: PBEsol (330 eV, lengths × 0.9952) and RPBE (330 eV, lengths × 1.0091). Lengths, charges and moments are r²SCAN's. A route is a chain of hops that carries P on without end, at least partly along the named direction, and its migration barrier is its highest point over that defect's lowest form. A guest and its vacancy or extra atom travel together, within about half the cell's width, so routes on which they part are left out. Each activation energy counts from the lowest state in its own cell, so where the boundary binds the mover it can have a higher one than the crystal and still carry more. An activation energy adds the cost of forming that defect from the lowest state of P in the same cell, with the host's atoms taken from or given to the perfect crystal.", "known_errors": "In random cases without a gap, a second search, twice as hard and on another potential, changed the easiest direction's value by 0.03 eV on average (2% of the mean value), and by over 0.1 eV in 4 of 32, and the other direction's by 0.02 eV on average (1% of the mean value), and by over 0.1 eV in 3 of 32. In tests, mostly of metals' grain boundaries, a new search in a cell of about twice the area changed the easiest direction's value by 0.15 eV on average (8% of the mean value), and by over 0.1 eV in 7 of 12, and the other direction's by 0.13 eV on average (6% of the mean value), and by over 0.1 eV in 3 of 11. One ordered boundary or interface at 0 K isn't a real one, which is more disordered and has many routes.", "lab_check": "This sort missed its lab check, of activation energies in metals. Differences between guests in one metal were off by 0.41 eV, or 148% of their measured size. Differences between metals' self-diffusion were off by 0.50 eV, or 54% of their measured size. Most guests' measurements are of the triple product, which includes segregation, and were compared with the route's top over the guest in the perfect crystal. The median of three of our higher-energy boundaries stood for a polycrystal. Each was taken in its easiest direction, though a real polycrystal needs the harder ones too.", "clean_boundary": {"method": "r²SCAN", "crystal": "bcc", "sigma": 3, "disorientation_deg": 60.0, "energy_J_m2": 2.584, "excess_volume_A": 0.36, "work_of_separation_J_m2": 5.09, "roomiest_hole_radius_A": 2.16, "roomiest_hole_radius_in_the_bulk_A": 1.77, "repeat_in_coincidence_cells": 1, "found_by": "A search of 3,312 trials on interatomic potentials, ranked by the learned PET-MAD, varied the grains' slide, the boundary's number of atoms and its repeat, at the crystal's composition. r²SCAN relaxed the lowest candidates, and this is the lowest of those that ended soundly, or the simplest that ties with it. Another form lies within 3% of its energy."}, "in_the_perfect_crystal": [{"defect": "P on a site", "searched": {"PET-MAD": {"starts": 5, "forms": 1}, "r²SCAN": {"forms": 1}}, "forms": [{"form": "A", "P": {"neighbours_A": {"W": [2.73, 2.73, 2.73, 2.73, 2.74, 2.74, 2.74, 2.74, 3.17, 3.17, 3.17, 3.17, 3.17, 3.17]}, "next_atom_beyond_those_A": 4.47, "Voronoi_volume_A3": 15.8, "from_the_nearest_W_site_A": 0.0, "Bader_charge_e": -0.93}, "over_the_lowest_form_eV": {"r²SCAN": 0.0}}], "lowest_form_over_the_lowest_state_of_P_here_eV": {"r²SCAN": 0.0, "PBEsol": 0.0, "RPBE": 0.0}}, {"defect": "P in place of W, with one W vacancy", "searched": {"PET-MAD": {"starts": 25, "forms": 5, "paths": 16}, "r²SCAN": {"forms": 2, "paths": 2, "further_tops_looked_at": 1}}, "forms": [{"form": "A", "P": {"neighbours_A": {"W": [2.55, 2.55, 2.56, 2.77, 2.78, 2.78, 3.06, 3.06, 3.07]}, "next_atom_beyond_those_A": 3.51, "Voronoi_volume_A3": 18.5, "from_the_nearest_W_site_A": 0.76, "Bader_charge_e": -0.84}, "emptiest_W_site_before_it_was_emptied": {"neighbours_A": {"W": [2.74, 2.74, 2.74, 2.74, 2.74, 2.74, 2.74, 2.74, 3.17, 3.17, 3.17, 3.17, 3.17, 3.17]}, "next_atom_beyond_those_A": 4.48, "Voronoi_volume_A3": 15.9}, "nearest_atom_to_that_site_now_A": 1.98, "P_to_that_A": 1.98, "over_the_lowest_form_eV": {"r²SCAN": 0.0}}, {"form": "B", "P": {"neighbours_A": {"W": [2.62, 2.62, 2.62, 2.62, 2.85, 2.85, 2.85, 2.85, 3.16, 3.16, 3.17, 3.17, 3.37]}, "next_atom_beyond_those_A": 4.31, "Voronoi_volume_A3": 16.2, "from_the_nearest_W_site_A": 0.2, "Bader_charge_e": -1.0}, "emptiest_W_site_before_it_was_emptied": {"neighbours_A": {"W": [2.74, 2.74, 2.74, 2.74, 2.74, 2.74, 2.74, 2.74, 3.17, 3.17, 3.17, 3.17, 3.17, 3.17]}, "next_atom_beyond_those_A": 4.48, "Voronoi_volume_A3": 15.9}, "nearest_atom_to_that_site_now_A": 2.71, "P_to_that_A": 2.97, "over_the_lowest_form_eV": {"r²SCAN": 0.35}}], "lowest_form_over_the_lowest_state_of_P_here_eV": {"r²SCAN": 2.92, "PBEsol": 2.92, "RPBE": 2.63}, "main_hops": [{"hop": 1, "between_forms": ["B", "B"], "atoms_that_move_A": [["P", 2.77]], "P_at_the_top": {"neighbours_A": {"W": [2.29, 2.29, 2.29, 2.29]}, "next_atom_beyond_those_A": 3.54, "Voronoi_volume_A3": 18.7, "Bader_charge_e": -0.77}, "top_over_its_two_ends_eV": {"r²SCAN": [0.85, 0.85]}, "top_over_the_lowest_form_eV": {"r²SCAN": 1.2}}, {"hop": 2, "between_forms": ["A", "B"], "atoms_that_move_A": [["W", 2.7]], "W_at_the_top": {"neighbours_A": {"P": [2.6], "W": [2.64, 2.64, 2.73, 2.74, 2.74]}, "next_atom_beyond_those_A": 3.16, "Voronoi_volume_A3": 19.4, "Bader_charge_e": 0.22}, "top_over_its_two_ends_eV": {"r²SCAN": [2.14, 1.8]}, "top_over_the_lowest_form_eV": {"r²SCAN": 2.14}}], "lowest_route_in_any_direction": {"hops_in_a_repeat": 5, "repeat_A": 3.17, "highest_hop": 2, "migration_barrier_eV": {"r²SCAN": 2.14, "PBEsol": 1.92, "RPBE": 1.93}}}, {"defect": "P as an interstitial, or on a site beside an interstitial W atom", "searched": {"PET-MAD": {"starts": 35, "forms": 1, "paths": 33}, "r²SCAN": {"forms": 1, "paths": 1, "further_tops_looked_at": 1}}, "forms": [{"form": "A", "P": {"neighbours_A": {"W": [2.13, 2.13, 2.32, 2.32, 2.32, 2.32]}, "next_atom_beyond_those_A": 3.57, "Voronoi_volume_A3": 11.4, "from_the_nearest_W_site_A": 1.58, "Bader_charge_e": -1.2}, "over_the_lowest_form_eV": {"r²SCAN": 0.0}}], "lowest_form_over_the_lowest_state_of_P_here_eV": {"r²SCAN": 4.43, "PBEsol": 4.66, "RPBE": 4.18}, "main_hops": [{"hop": 1, "between_forms": ["A", "A"], "atoms_that_move_A": [["P", 2.24]], "P_at_the_top": {"neighbours_A": {"W": [2.17, 2.18, 2.19, 2.2]}, "next_atom_beyond_those_A": 2.75, "Voronoi_volume_A3": 12.1, "Bader_charge_e": -1.01}, "top_over_its_two_ends_eV": {"r²SCAN": [0.47, 0.47]}, "top_over_the_lowest_form_eV": {"r²SCAN": 0.47}}], "lowest_route_in_any_direction": {"hops_in_a_repeat": 2, "repeat_A": 3.17, "highest_hop": 1, "migration_barrier_eV": {"r²SCAN": 0.47, "PBEsol": 0.39, "RPBE": 0.39}}}], "at_the_boundary": [{"defect": "P on a site", "searched": {"PET-MAD": {"starts": 21, "forms": 5}, "r²SCAN": {"forms": 1}}, "forms": [{"form": "A", "P": {"height_A": 1.41, "neighbours_A": {"W": [2.37, 2.43, 2.6, 2.6, 2.64, 2.94, 2.95, 2.98, 2.98, 3.02, 3.02]}, "next_atom_beyond_those_A": 4.19, "Voronoi_volume_A3": 15.0, "from_the_nearest_W_site_A": 0.17, "Bader_charge_e": -1.13}, "over_the_lowest_form_eV": {"r²SCAN": 0.0}}], "lowest_form_over_the_lowest_state_of_P_here_eV": {"r²SCAN": 0.68, "PBEsol": 0.6, "RPBE": 0.6}}, {"defect": "P in place of W, with one W vacancy", "not_calculated": "The learned potential put this defect's forms, and any routes that it found, over 1 eV above another's."}, {"defect": "P as an interstitial, or on a site beside an interstitial W atom", "searched": {"PET-MAD": {"starts": 110, "forms": 21, "paths": 219}, "r²SCAN": {"forms": 1, "paths": 1}}, "forms": [{"form": "A", "P": {"height_A": 0.0, "neighbours_A": {"W": [2.24, 2.24, 2.59, 2.6, 2.62, 2.87, 2.87, 2.89, 2.89, 2.91, 2.91]}, "next_atom_beyond_those_A": 3.94, "Voronoi_volume_A3": 13.3, "from_the_nearest_W_site_A": 2.0, "Bader_charge_e": -1.04}, "over_the_lowest_form_eV": {"r²SCAN": 0.0}}], "lowest_form_over_the_lowest_state_of_P_here_eV": {"r²SCAN": 0.0, "PBEsol": 0.0, "RPBE": 0.0}, "main_hops": [{"hop": 1, "between_forms": ["A", "A"], "atoms_that_move_A": [["P", 4.48]], "P_at_the_top": {"height_A": 0.25, "neighbours_A": {"W": [2.49, 2.51, 2.64, 2.71]}, "next_atom_beyond_those_A": 3.0, "Voronoi_volume_A3": 17.8, "Bader_charge_e": -0.86}, "top_over_its_two_ends_eV": {"r²SCAN": [2.98, 2.98]}, "top_over_the_lowest_form_eV": {"r²SCAN": 2.98}}], "lowest_route_along_[1-10]": {"hops_in_a_repeat": 1, "repeat_A": {"[1-10]": 4.48, "[11-2]": 0.0}, "highest_hop": 1, "migration_barrier_eV": {"r²SCAN": 2.98, "PBEsol": 2.92, "RPBE": 2.75}}, "lowest_route_along_[11-2]": {"hops_in_a_repeat": 1, "repeat_A": {"[1-10]": 2.24, "[11-2]": 3.88}, "highest_hop": 1, "migration_barrier_eV": {"r²SCAN": 2.98, "PBEsol": 2.92, "RPBE": 2.75}}}], "result": {"in the perfect crystal": {"carried_in_r²SCAN_by": "P as an interstitial, or on a site beside an interstitial W atom", "activation_energy_eV": {"r²SCAN": 4.9, "PBEsol": 4.85, "RPBE": 4.56}}, "along [1-10]": {"carried_in_r²SCAN_by": "P as an interstitial, or on a site beside an interstitial W atom", "activation_energy_eV": {"r²SCAN": 2.98, "PBEsol": 2.92, "RPBE": 2.75}}, "along [11-2]": {"carried_in_r²SCAN_by": "P as an interstitial, or on a site beside an interstitial W atom", "activation_energy_eV": {"r²SCAN": 2.98, "PBEsol": 2.92, "RPBE": 2.75}}, "segregation_energy_eV_negative_if_bound": {"r²SCAN": -2.89, "PBEsol": -2.5, "RPBE": -2.51}, "easiest_top_over_the_lowest_state_in_the_perfect_crystal_eV": {"r²SCAN": 0.09, "PBEsol": 0.42, "RPBE": 0.24}, "easiest_direction_less_the_perfect_crystal_eV": {"r²SCAN": -1.91, "PBEsol": -1.92, "RPBE": -1.81}, "agreement": "The methods agree on the sign. In r²SCAN, PBEsol and RPBE the activation energy is lower along the boundary. They span 0.11 eV, or 6% of the largest.", "with_the_segregation_energy_counted": {"about": "That difference plus the segregation energy is the change in the activation energy of the flux of P, while it's dilute and in equilibrium with the perfect crystal. A strongly bound one soon fills its sites, and then gains less.", "easiest_direction_less_the_perfect_crystal_eV": {"r²SCAN": -4.81, "PBEsol": -4.42, "RPBE": -4.32}, "agreement": "The methods agree on the sign. In r²SCAN, PBEsol and RPBE that flux has a lower activation energy along the boundary. They span 0.49 eV, or 10% of the largest."}, "log10_rates": {"about": "The common logarithm of (kT/h) exp(−E/kT), per second, with that activation energy as E. The prefactor is assumed, and entropies and correlation are left out, so it may be off by a few powers of ten.", "at_100_C": {"easiest direction": {"r²SCAN": -27.4, "PBEsol": -26.5, "RPBE": -24.3, "spread": 3.1}, "perfect crystal": {"r²SCAN": -53.3, "PBEsol": -52.6, "RPBE": -48.7, "spread": 4.6}}, "at_400_C": {"easiest direction": {"r²SCAN": -9.2, "PBEsol": -8.7, "RPBE": -7.4, "spread": 1.8}, "perfect crystal": {"r²SCAN": -23.5, "PBEsol": -23.2, "RPBE": -21.0, "spread": 2.5}}}}, "structures": {"of": "P as an interstitial, or on a site beside an interstitial W atom, at the boundary, relaxed in r²SCAN", "cell_A": [[8.9633, 0.0, 0.0], [4.4816, 7.7624, 0.0], [0.0, 0.0, 28.1601]], "boundary_at_z_A": 14.08, "symbols": "W W W W W W W W W W W W W W W W W W W W W W W W W W W W W W W W W W W W W W W W W W W W W W W W W W W W W W W W W W W W W W W W W W W W W W W W W W W W W W W W W W W W W W W W W W W W W W W W W W W W W W W W W W W W W W W W W W W W W W W W P", "lowest_form_A": [[0.0, 0.0, 0.0], [4.48, 2.59, 1.24], [2.24, 1.29, 2.0], [2.24, 1.29, 26.16], [4.48, 2.59, 26.92], [2.24, 3.88, 0.0], [6.72, 6.47, 1.24], [4.48, 5.18, 2.0], [4.48, 5.18, 26.16], [6.72, 6.47, 26.92], [4.48, 0.0, 0.0], [8.96, 2.59, 1.24], [6.72, 1.29, 2.0], [6.72, 1.29, 26.16], [8.96, 2.59, 26.92], [6.72, 3.88, 0.0], [11.2, 6.47, 1.24], [8.96, 5.18, 2.0], [8.96, 5.18, 26.16], [11.2, 6.47, 26.92], [0.0, -0.0, 2.89], [4.48, 2.59, 3.84], [2.24, 1.29, 4.73], [0.0, -0.0, 5.64], [4.48, 2.58, 6.55], [2.24, 1.29, 7.46], [0.0, -0.0, 8.4], [4.48, 2.58, 9.22], [2.24, 1.29, 10.18], [0.0, -0.0, 11.17], [4.48, 2.58, 11.84], [2.23, 1.28, 12.82], [0.0, -0.0, 14.08], [2.23, 1.28, 15.34], [4.48, 2.58, 16.32], [-0.0, -0.0, 16.99], [2.24, 1.29, 17.98], [4.48, 2.58, 18.94], [-0.0, -0.0, 19.76], [2.24, 1.29, 20.7], [4.48, 2.58, 21.61], [0.0, -0.0, 22.52], [2.24, 1.29, 23.43], [4.48, 2.59, 24.32], [0.0, -0.0, 25.27], [2.24, 3.88, 2.89], [6.72, 6.47, 3.85], [4.48, 5.18, 4.73], [2.24, 3.88, 5.63], [6.72, 6.47, 6.56], [4.48, 5.18, 7.46], [2.24, 3.88, 8.38], [6.72, 6.47, 9.3], [4.48, 5.17, 10.18], [2.22, 3.89, 11.12], [6.72, 6.46, 12.07], [4.48, 5.18, 12.82], [2.23, 3.88, 14.08], [4.48, 5.18, 15.34], [6.72, 6.46, 16.09], [2.21, 3.89, 17.04], [4.48, 5.17, 17.98], [6.72, 6.47, 18.86], [2.24, 3.88, 19.78], [4.48, 5.18, 20.7], [6.72, 6.47, 21.59], [2.24, 3.88, 22.53], [4.48, 5.18, 23.43], [6.72, 6.47, 24.31], [2.24, 3.88, 25.27], [4.48, -0.0, 2.89], [8.96, 2.59, 3.85], [6.72, 1.29, 4.73], [4.48, -0.01, 5.64], [8.96, 2.58, 6.57], [6.73, 1.29, 7.46], [4.48, -0.01, 8.38], [8.96, 2.58, 9.3], [6.73, 1.29, 10.18], [4.48, -0.03, 11.12], [8.96, 2.58, 12.07], [6.73, 1.28, 12.82], [4.48, -0.01, 14.08], [6.73, 1.28, 15.34], [8.96, 2.58, 16.09], [4.48, -0.03, 17.04], [6.72, 1.29, 17.98], [8.96, 2.58, 18.86], [4.48, -0.01, 19.78], [6.73, 1.29, 20.7], [8.96, 2.58, 21.59], [4.48, -0.01, 22.52], [6.72, 1.29, 23.43], [8.96, 2.59, 24.31], [4.48, -0.0, 25.27], [6.72, 3.88, 2.89], [11.2, 6.47, 3.85], [8.96, 5.17, 4.73], [6.72, 3.88, 5.63], [11.21, 6.47, 6.57], [8.96, 5.17, 7.47], [6.73, 3.88, 8.38], [11.21, 6.47, 9.3], [8.96, 5.17, 10.2], [6.75, 3.89, 11.12], [11.2, 6.46, 12.07], [8.96, 5.17, 12.83], [6.74, 3.89, 14.08], [8.96, 5.17, 15.33], [11.2, 6.46, 16.09], [6.75, 3.89, 17.04], [8.96, 5.17, 17.96], [11.21, 6.47, 18.86], [6.73, 3.88, 19.78], [8.96, 5.17, 20.69], [11.2, 6.47, 21.6], [6.72, 3.88, 22.53], [8.96, 5.17, 23.43], [11.2, 6.47, 24.31], [6.72, 3.88, 25.27], [4.49, 2.6, 14.08]], "top_of_the_easiest_route_A": [[0.0, 0.0, 0.0], [4.48, 2.59, 1.24], [2.24, 1.29, 2.0], [2.24, 1.29, 26.16], [4.48, 2.59, 26.92], [2.24, 3.88, 0.0], [6.72, 6.47, 1.24], [4.48, 5.18, 2.0], [4.48, 5.18, 26.16], [6.72, 6.47, 26.92], [4.48, 0.0, 0.0], [8.96, 2.59, 1.24], [6.72, 1.29, 2.0], [6.72, 1.29, 26.16], [8.96, 2.59, 26.92], [6.72, 3.88, 0.0], [11.2, 6.47, 1.24], [8.96, 5.18, 2.0], [8.96, 5.18, 26.16], [11.2, 6.47, 26.92], [0.0, -0.0, 2.88], [4.49, 2.58, 3.85], [2.25, 1.29, 4.72], [0.01, -0.01, 5.63], [4.49, 2.58, 6.55], [2.26, 1.28, 7.46], [0.02, -0.02, 8.36], [4.5, 2.58, 9.29], [2.27, 1.27, 10.16], [0.01, -0.06, 11.1], [4.46, 2.56, 12.04], [2.19, 1.32, 12.82], [-0.02, 0.04, 14.08], [2.17, 1.33, 15.34], [4.43, 2.59, 16.12], [-0.04, -0.03, 17.06], [2.24, 1.29, 18.0], [4.47, 2.6, 18.86], [-0.02, -0.0, 19.8], [2.23, 1.3, 20.7], [4.47, 2.59, 21.61], [-0.01, 0.0, 22.53], [2.24, 1.29, 23.44], [4.48, 2.59, 24.32], [-0.0, 0.0, 25.28], [2.24, 3.88, 2.88], [6.73, 6.46, 3.85], [4.49, 5.17, 4.72], [2.25, 3.87, 5.63], [6.73, 6.46, 6.55], [4.49, 5.17, 7.46], [2.26, 3.88, 8.36], [6.74, 6.45, 9.3], [4.5, 5.16, 10.18], [2.29, 3.9, 11.1], [6.74, 6.49, 12.04], [4.5, 5.16, 12.82], [2.19, 3.87, 14.08], [4.42, 5.2, 15.36], [6.69, 6.51, 16.12], [2.24, 3.92, 17.06], [4.46, 5.19, 17.99], [6.7, 6.47, 18.86], [2.23, 3.89, 19.8], [4.47, 5.18, 20.7], [6.71, 6.47, 21.61], [2.23, 3.88, 22.53], [4.47, 5.18, 23.44], [6.72, 6.47, 24.32], [2.24, 3.88, 25.28], [4.48, -0.0, 2.88], [8.97, 2.58, 3.84], [6.73, 1.29, 4.72], [4.49, -0.01, 5.63], [8.97, 2.58, 6.53], [6.73, 1.28, 7.45], [4.5, -0.01, 8.37], [8.98, 2.57, 9.2], [6.73, 1.28, 10.16], [4.47, 0.0, 11.11], [9.01, 2.56, 11.74], [6.66, 1.21, 12.78], [4.37, 0.06, 14.08], [6.63, 1.26, 15.36], [8.98, 2.57, 16.4], [4.43, 0.02, 17.04], [6.7, 1.3, 17.99], [8.95, 2.59, 18.96], [4.47, 0.01, 19.78], [6.7, 1.3, 20.71], [8.95, 2.59, 21.63], [4.47, 0.0, 22.53], [6.71, 1.29, 23.44], [8.96, 2.59, 24.32], [4.48, 0.0, 25.28], [6.72, 3.88, 2.88], [11.21, 6.46, 3.85], [8.97, 5.17, 4.72], [6.73, 3.87, 5.63], [11.22, 6.46, 6.55], [8.98, 5.17, 7.45], [6.73, 3.88, 8.39], [11.22, 6.46, 9.28], [8.98, 5.17, 10.16], [6.73, 3.87, 11.18], [11.21, 6.46, 12.06], [9.0, 5.26, 12.78], [8.54, 2.82, 14.06], [8.94, 5.26, 15.36], [11.15, 6.49, 16.09], [6.69, 3.9, 17.02], [8.94, 5.19, 17.99], [11.18, 6.48, 18.87], [6.7, 3.89, 19.78], [8.95, 5.19, 20.71], [11.19, 6.47, 21.61], [6.71, 3.88, 22.53], [8.96, 5.18, 23.44], [11.2, 6.47, 24.32], [6.72, 3.88, 25.28], [6.39, 4.08, 14.33]]}, "run_times": ["search for forms and paths on the learned potential PET-MAD, 15 runs (120 to 129 atoms): 2 to 772 s each on 8 vCPUs (AMD EPYC, Intel Xeon).", "search for forms and paths on the learned potential PET-MAD, 2 runs (119 to 121 atoms): 1,334 to 4,293 s each on 16 vCPUs (AMD EPYC).", "force constants on the learned potential PET-MAD, from which DFT's optimiser starts, 3 runs (120 to 121 atoms): 25 to 34 s each on 8 vCPUs (AMD EPYC, Intel Xeon).", "r²SCAN relaxations of forms, paths and saddles in the DFT code, 3 runs (120 to 121 atoms): 13 to 25 s each on one H100.", "r²SCAN single point, with a search for lower electronic states, in the DFT code, 10 runs (120 to 129 atoms): 26 to 42 s each on one H100.", "PBEsol stresses of the perfect crystal, for its lattice, in the DFT code (1 atoms): 4 s on 16 vCPUs (AMD EPYC).", "PBEsol single point, with a search for lower electronic states, in the DFT code, 8 runs (120 to 129 atoms): 13 to 29 s each on one H100.", "RPBE stresses of the perfect crystal, for its lattice, in the DFT code (1 atoms): 5 s on 16 vCPUs (AMD EPYC).", "RPBE single point, with a search for lower electronic states, in the DFT code, 8 runs (120 to 129 atoms): 13 to 24 s each on one H100.", "r²SCAN single point, with a search for lower electronic states, in the DFT code, 2 runs (120 to 128 atoms): 241 to 453 s each on 16 vCPUs (AMD EPYC).", "PBEsol single point, with a search for lower electronic states, in the DFT code, 2 runs (120 to 128 atoms): 88 to 232 s each on 16 vCPUs (AMD EPYC).", "RPBE single point, with a search for lower electronic states, in the DFT code, 2 runs (120 to 128 atoms): 81 to 274 s each on 16 vCPUs (AMD EPYC).", "r²SCAN relaxations of forms, paths and saddles in the DFT code, 9 runs (127 to 129 atoms): 215 to 1,447 s each on 8 vCPUs (AMD EPYC 9755)."]}